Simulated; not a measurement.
{"formula": "C22H10F6", "space_group": "P2_1/c", "property": "spin–orbit splittings at the band edges", "method": {"name": "r²SCAN with spin–orbit coupling", "program": "dft", "known_error": "In our tests on 11 semiconductors with no atom heavier than tellurium, r²SCAN's split-off energies were typically 5% under the measured ones (in Carrier and Wei, arXiv:cond-mat/0403409), while its gaps are usually too narrow, and its spin splittings have had only one test against measurement (Sakano et al., arXiv:1205.3005)."}, "notes": ["The bands, and so the gap, were made self-consistent with spin–orbit coupling, with no atom moved.", "The crystal has an inversion, which with time reversal keeps every level twofold, so no band's spins are split.", "The remaining notes are on the crystal's structure and ground state.", "In a crystal of molecules, the gap in r²SCAN+rVV10 was typically 35 to 45% narrower than by G₀W₀ in our tests."], "values": {"r²SCAN_gap_without_the_coupling_eV": 2.57, "r²SCAN_gap_with_the_coupling_eV": 2.57, "valence_top_at": "Γ", "conduction_bottom_at": "Γ", "valence_spin_splitting_meV": 0, "valence_spin_splitting_coefficient_α_eV_Å": 0, "conduction_spin_splitting_meV": 0, "conduction_spin_splitting_coefficient_α_eV_Å": 0}, "structure": {"cell": {"a": 6.7, "b": 13.105, "c": 9.045, "beta": 105.82}, "sites": [["C", "4e", 0.0178, 0.1046, 0.0238], ["C", "4e", 0.0775, 0.5663, 0.6212], ["C", "4e", 0.0963, 0.0382, 0.145], ["C", "4e", 0.2408, 0.5437, 0.1126], ["C", "4e", 0.2813, 0.0558, 0.6652], ["C", "4e", 0.3002, 0.6258, 0.2117], ["C", "4e", 0.3828, 0.075, 0.8198], ["C", "4e", 0.4065, 0.6105, 0.3663], ["C", "4e", 0.4226, 0.1762, 0.8793], ["C", "4e", 0.448, 0.5089, 0.4217], ["C", "4e", 0.4751, 0.6932, 0.4708], ["H", "4e", 0.1608, 0.5574, -0.0068], ["H", "4e", 0.2326, 0.1196, 0.5873], ["H", "4e", 0.265, 0.7029, 0.1697], ["H", "4e", 0.3691, 0.2397, 0.8018], ["H", "4e", 0.4438, 0.7294, 0.928], ["F", "4e", 0.0323, 0.205, 0.047], ["F", "4e", 0.1502, 0.6301, 0.7382], ["F", "4e", 0.1905, 0.0748, 0.2837]], "relaxed_in": "r²SCAN+rVV10", "starting_structure": "a measured one from the Crystallography Open Database"}, "ground_state": {"method": "r²SCAN+rVV10", "program": "dft", "energy_above_hull_meV_per_atom": 274, "magnetic_order": "none"}, "notes_on_the_results": {"notes": ["Without the coupling, neither edge is a threefold level that lies clear of the other bands, so no split-off energy is given.", "The remaining notes are on the crystal's structure and ground state.", "Its volume ends 5% smaller than in the measured structure from which it began. The calculation leaves out thermal and zero-point expansion."]}, "run_times": {"this_property": ["r²SCAN single point, 2 runs (76 atoms): 9 s (48 k-points) and 10 s (12 k-points) on 16 vCPUs.", "r²SCAN single point with band energies, 2 runs (76 atoms, 12 k-points): 15 s (bands at 21 k-points) and 32 s (bands at 68 k-points) on 16 vCPUs (Intel Xeon).", "r²SCAN+SOC single point with band energies (76 atoms, 12 k-points, with a search for the band edges over many further k-points): 23 s on 16 vCPUs (AMD EPYC).", "Together these used 24 vCPU-minutes."]}}